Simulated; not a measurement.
{"formula": "AgHgI2", "space_group": "P-1", "property": "orbital make-up of the electronic states", "method": {"name": "r²SCAN+rVV10, with Löwdin's projections of the states", "program": "our DFT code", "known_error": "In our tests on 61 crystals, our DFT code and VASP agreed within 0.05 eV on a centre and 1 point on a share nine times in ten, but another choice of orbitals often changes a share by 10 to 60% of itself, and typically moves a centre by 0.1 eV, or by 0.3 for an early metal's d and 0.7 for a metal's p."}, "notes": ["Our DFT code projects the states on free atoms' orbitals, made orthogonal by Löwdin's method, and our own script averages over energy, so counts and shares are approximate.", "A shell's centre is the mean energy of the middle 80% of its filled states, over all its element's atoms, and its marks are the means around their 10% and 90% points. Its count includes its share of the bonds, so a formally empty shell has one too.", "Energies are from the valence-band top, and states are counted down to −12 eV, or −17 for Hg 5d and I 5p. A shell may have gaps between its marks, so its centre is a mean and needn't be a level. Weight in a distant band can pull a mark far out, and the centre too.", "The shares of the highest filled and the lowest empty state are means over any states that are degenerate with them. Those within 0.3 eV can differ, since a flatter band nearby can outweigh that state.", "These states are calculated without spin–orbit coupling, which would split Hg 5d and I 5p.", "The remaining notes are on the crystal's structure and ground state.", "r²SCAN+rVV10 puts Cu's and Ag's filled d levels too high, so such a compound's gap is typically 1 to 2 eV too narrow, and can close."], "caution": "Some of these results are doubtful; see the notes after them.", "structure": {"cell": {"a": 4.517, "b": 7.688, "c": 8.478, "alpha": 89.62, "beta": 74.83, "gamma": 72.55}, "sites": [["Ag", "2i", 0.1788, 0.1244, 0.0196], ["Hg", "2i", 0.3711, 0.8756, 0.5587], ["I", "2i", 0.0586, 0.6341, 0.6867], ["I", "2i", 0.2799, 0.7745, 0.1649]], "relaxed_in": "r²SCAN+rVV10", "starting_structure": "a calculated one from the Alexandria database"}, "values": {"filled_shells": {"Ag 4d": {"electrons_per_atom": 9.9, "centre_eV": -3.17, "lower_mark_eV": -4.1, "upper_mark_eV": -1.4}, "Hg 5d": {"electrons_per_atom": 9.9, "centre_eV": -6.32, "lower_mark_eV": -7.4, "upper_mark_eV": -5.8}, "I 5p": {"electrons_per_atom": 5.5, "centre_eV": -2.06, "lower_mark_eV": -4.2, "upper_mark_eV": -0.5}}, "shares_within_0.3_eV_of_the_valence_band_top_percent": {"I 5p": 74, "Ag 4d": 20, "the rest": 6}, "shares_within_0.3_eV_of_the_conduction_band_bottom_percent": {"I 5p": 34, "Hg 5d": 4, "Ag 4d": 1, "the rest": 61}, "shares_of_the_highest_filled_state_percent": {"I 5p": 74, "Ag 4d": 17, "the rest": 8}, "shares_of_the_lowest_empty_state_percent": {"I 5p": 33, "Hg 5d": 3, "Ag 4d": 1, "the rest": 62}}, "ground_state": {"method": "r²SCAN+rVV10", "program": "our DFT code", "energy_above_hull_meV_per_atom": 6, "magnetic_order": "none"}, "notes_on_the_results": {"notes": ["The rest of the states lies in shells that aren't named, such as most elements' outer s, or in no orbital, as between the atoms. At the conduction-band bottom it is so large that the named shells are a poor description. Most metals' empty p shells aren't projected on, so their neighbours' counts and shares take in part of that weight."]}, "run_times": {"this_property": ["Our DFT code, r²SCAN+rVV10 single point with density of states (8 atoms, 72 k-points, 728-point k-mesh for the density of states): 41 s on 16 vCPUs (AMD EPYC)."]}}